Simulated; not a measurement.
{"material": "amorphous SiO₂/largely crystalline HfO₂ with an oxide layer of 75% Sm and 25% Ta", "family": "dipole layers between amorphous silica and largely crystalline hafnia", "design": {"dopant": "Sm", "codopant": "Ta", "share": 25}, "added_cations_1e14_per_cm2": {"Sm": 5.44, "Ta": 1.81}, "method": "Learned potentials made this structure. NEP89 quenched the two films, and PET-MAD relaxed them, and then, with every mass set to 25 u, melted the middle of the stack at 5000 K, held it at 3200 K for 4.5 ps, cooled it to 1400 K in 9 ps and then to 100 K, and relaxed it. r²SCAN in our DFT code at 500 eV (PAW, Γ point, dipole correction) then relaxed it for up to 12 steps, towards 0.12 eV/Å. Atoms tagged 0 stayed where the potentials put them, and those tagged 2 moved as one body. The undoped stacks' and crystalline oxides' values were calculated beforehand in our DFT code, with the same PAW files. A threshold shift is the vacuum step of a blank, which is the same stack with a layer of HfO₂, less this stack's. The learned potential is poor for open 4f shells, so it melted Y in place of Sm, and only the DFT relaxation tells the two apart. There Sm is trivalent, with its 4f electrons held in the core, so their levels are left out of the gap.", "check_against_measurements": "This method missed its check: for six elements, differences between mean shifts were 0.32 V off, where 0.25 was allowed and predicting no change gives 0.44. That supports a large change's direction, and not its size. The other quantities are unchecked. No measured shift was compared for Sm.", "limits": "There is no silicon channel, gate metal or fixed charge, and the layer was put at the interface by hand. The potentials have no explicit long-range electrostatics. PET-MAD's energies favour large dipoles more than r²SCAN's do, so it probably exaggerates differences between layers. The slab's free faces can set its gap. The melt's height is fixed by an assumed volume for each oxide, which the added thickness mostly repeats.", "note": "This is one small glass. Its step scatters from glass to glass by 0.6 to 1.2 V, depending on the layer, so only the mean of many is a prediction. A state's shares are as our DFT code divides it among the atoms, and another division would give other shares.", "caution": "Some of these results are doubtful; see the notes after them.", "zero_of_the_shifts": "The blank only adds HfO₂ to HfO₂, which should shift nothing, yet its vacuum step lies 0.26 ± 0.05 V from that of the stack with no layer, for an unknown cause. So the zero of these shifts is unsure by about that much, and those from the blank were mostly more negative than the measured ones.", "threshold_shift_of_all_cells_V": {"mean": -0.351, "standard_error": 0.07, "cells": 128, "mean_from_the_stack_with_no_layer": -0.087}, "r2SCAN": {"vacuum_step_hafnia_less_silica_eV": -1.066, "slab_gap_eV": 4.38, "highest_filled_state_shares": {"Si": 0.02, "O": 0.95, "Hf": 0.0, "Ta": 0.01, "Sm": 0.01}, "lowest_empty_state_shares": {"Si": 0.0, "O": 0.45, "Hf": 0.53, "Ta": 0.0, "Sm": 0.01}, "threshold_shift_V": -0.474, "largest_force_left_eV_per_angstrom": 0.105, "dopants": {"Sm": {"effective_coordination_number": 5.41, "oxygen_bond_angstrom": 2.325, "share_of_its_oxygens_on_Si": 0.32, "share_of_its_oxygens_on_Hf": 0.64}, "Ta": {"effective_coordination_number": 4.94, "oxygen_bond_angstrom": 1.918, "share_of_its_oxygens_on_Si": 0.33, "share_of_its_oxygens_on_Hf": 0.22}}, "Si_O_Si_bridges": 42, "oxygens_on_one_Si": 12, "O_O_bonds": 0}, "structure_from_the_learned_potentials": {"cell_angstrom": [10.5, 10.5, 30.0], "elements": "Si O Si O O O O Si Si Si O Si Si O O O O O Si O O O Si Si O O Si O O Si Si O Si O O O O O Si O O Si O O O O O Si Si O O O O Si Si O O O O O O Si Si O O O O Si O Si O O O Hf Hf O Hf Hf O Hf Hf O O O O O O O O O Hf Hf Hf O O O O O O O Hf Hf Hf Hf O O O O Hf O O O Hf O O Hf O O O O O Hf O O O O O Hf O O O O Hf O Hf Hf Hf Hf O O O O O Hf O O O O Ta O O O Sm O Sm O O Sm Sm O O Sm Ta O Sm O", "tags": "1111100100001101100111010101011000010011100001010010110000011100101110112221112112112111112221111212111212121111121222121121221211121111121112211111111111111111111111", "positions_angstrom": [[6.564, 6.735, 9.976], [9.839, 8.142, 16.187], [2.055, 5.922, 12.011], [5.128, 1.584, 10.264], [8.907, 1.455, 12.558], [4.228, 0.771, 6.236], [3.615, 0.023, 8.591], [0.193, 5.172, 9.833], [8.544, 1.323, 6.352], [1.654, 8.799, 6.856], [7.317, 7.693, 6.333], [6.32, 3.353, 6.388], [7.982, 4.284, 10.914], [7.127, 3.114, 10.264], [10.498, 6.438, 8.777], [7.091, 5.63, 11.078], [9.253, 4.462, 9.977], [3.289, 8.769, 6.687], [4.272, 9.977, 7.206], [7.115, 8.136, 10.532], [3.122, 10.018, 12.463], [2.352, 7.472, 12.211], [1.027, 1.058, 6.067], [5.755, 2.839, 9.428], [3.034, 5.487, 8.253], [7.325, 0.461, 10.184], [7.544, 6.204, 6.976], [9.717, 6.34, 14.238], [8.376, 9.32, 8.216], [6.189, 0.892, 11.325], [9.13, 2.838, 13.417], [3.107, 3.1, 7.362], [0.102, 6.146, 7.198], [7.594, 2.522, 5.803], [7.888, 10.376, 5.936], [0.684, 0.28, 12.428], [9.104, 5.886, 6.669], [1.35, 9.315, 8.398], [2.187, 0.754, 11.918], [9.788, 0.213, 10.175], [0.606, 5.715, 11.277], [2.081, 4.222, 7.897], [1.308, 1.248, 7.673], [0.946, 4.78, 6.89], [2.177, 1.953, 5.289], [2.8, 2.072, 12.557], [8.712, 1.345, 7.996], [7.33, 8.736, 12.03], [7.343, 9.203, 6.936], [6.665, 4.953, 6.396], [1.008, 6.037, 16.025], [1.139, 9.95, 5.809], [8.809, 9.42, 12.236], [3.955, 5.466, 9.614], [8.544, 0.18, 9.12], [5.803, 9.532, 7.328], [6.145, 2.661, 7.867], [0.892, 7.412, 6.548], [7.179, 6.339, 8.555], [8.416, 4.01, 12.469], [1.206, 4.004, 9.267], [9.713, 0.203, 11.814], [2.012, 0.276, 8.784], [4.918, 3.121, 5.551], [3.134, 5.306, 10.968], [10.025, 1.533, 5.707], [1.964, 0.809, 10.294], [0.19, 7.199, 15.178], [4.853, 4.138, 9.525], [3.613, 2.255, 6.062], [4.959, 6.737, 9.77], [0.097, 3.259, 13.794], [1.997, 9.604, 22.862], [9.003, 7.932, 23.992], [0.264, 5.496, 22.384], [0.2, 6.26, 20.42], [9.007, 2.588, 21.781], [8.644, 9.544, 16.779], [9.012, 4.506, 22.889], [3.693, 5.717, 18.408], [5.504, 7.917, 20.323], [7.254, 6.687, 24.12], [5.471, 7.102, 18.51], [7.153, 1.036, 21.606], [5.501, 1.54, 23.566], [2.05, 7.018, 18.583], [7.268, 8.924, 20.518], [8.933, 6.693, 18.404], [5.363, 9.788, 18.859], [5.664, 1.783, 19.68], [3.744, 0.205, 23.399], [7.245, 0.204, 23.411], [5.5, 7.941, 23.986], [2.008, 9.824, 19.122], [2.233, 4.288, 18.256], [3.748, 1.519, 17.859], [1.91, 1.79, 19.765], [3.756, 9.127, 24.702], [3.778, 9.476, 15.197], [9.004, 1.536, 23.582], [0.21, 0.322, 19.641], [1.365, 4.215, 15.01], [3.699, 0.354, 19.617], [3.764, 5.499, 22.382], [3.832, 6.216, 20.406], [2.002, 1.54, 23.564], [7.237, 6.256, 20.426], [1.992, 7.033, 22.185], [9.015, 2.316, 16.746], [3.789, 1.056, 21.54], [8.97, 1.538, 19.949], [3.758, 8.903, 20.654], [1.996, 2.613, 21.751], [5.514, 4.513, 22.879], [0.117, 1.243, 17.761], [0.243, 0.202, 23.409], [5.494, 7.032, 22.18], [3.753, 6.685, 24.123], [0.002, 3.703, 16.84], [0.249, 9.122, 24.711], [6.506, 6.085, 15.863], [7.284, 0.34, 19.645], [7.243, 9.125, 24.711], [3.764, 3.577, 21.331], [2.013, 4.51, 22.881], [0.254, 6.681, 24.129], [7.276, 3.582, 21.333], [7.268, 5.497, 22.382], [0.242, 3.58, 21.325], [8.965, 9.62, 18.792], [6.87, 9.311, 15.954], [5.502, 9.605, 22.85], [5.704, 2.391, 17.616], [0.126, 8.902, 20.548], [1.869, 2.393, 17.626], [8.963, 7.668, 20.18], [5.524, 2.614, 21.761], [2.0, 7.936, 23.991], [2.088, 2.458, 15.677], [7.41, 1.01, 17.674], [0.316, 1.027, 21.597], [9.006, 7.029, 22.184], [8.997, 9.6, 22.865], [1.938, 7.982, 20.3], [3.931, 6.715, 16.625], [6.085, 1.808, 12.682], [7.592, 3.517, 17.503], [6.22, 9.956, 12.203], [4.74, 5.808, 15.053], [2.14, 5.093, 13.381], [1.289, 8.218, 14.53], [8.23, 2.808, 14.778], [4.961, 8.724, 16.829], [5.56, 1.9, 15.621], [0.389, 5.629, 18.165], [3.544, 4.393, 15.4], [5.608, 4.666, 13.768], [6.968, 0.698, 14.487], [4.309, 2.806, 13.906], [4.301, 7.237, 13.94], [8.977, 0.552, 15.588], [7.675, 5.799, 13.88], [2.946, 8.613, 13.723], [7.113, 7.673, 13.169], [7.054, 5.567, 18.094], [5.138, 4.286, 18.097]]}, "structure_after_r2SCAN": {"cell_angstrom": [10.5, 10.5, 30.0], "elements": "Si O Si O O O O Si Si Si O Si Si O O O O O Si O O O Si Si O O Si O O Si Si O Si O O O O O Si O O Si O O O O O Si Si O O O O Si Si O O O O O O Si Si O O O O Si O Si O O O Hf Hf O Hf Hf O Hf Hf O O O O O O O O O Hf Hf Hf O O O O O O O Hf Hf Hf Hf O O O O Hf O O O Hf O O Hf O O O O O Hf O O O O O Hf O O O O Hf O Hf Hf Hf Hf O O O O O Hf O O O O Ta O O O Sm O Sm O O Sm Sm O O Sm Ta O Sm O", "tags": "1111100100001101100111010101011000010011100001010010110000011100101110112221112112112111112221111212111212121111121222121121221211121111121112211111111111111111111111", "positions_angstrom": [[6.554, 6.736, 9.965], [9.748, 8.124, 16.026], [1.97, 5.997, 11.955], [5.083, 1.554, 10.184], [8.902, 1.394, 12.526], [4.228, 0.771, 6.236], [3.615, 0.023, 8.591], [0.165, 5.149, 9.806], [8.544, 1.323, 6.352], [1.654, 8.799, 6.856], [7.317, 7.693, 6.333], [6.32, 3.353, 6.388], [7.971, 4.262, 10.836], [7.08, 3.108, 10.227], [10.498, 6.438, 8.777], [7.116, 5.633, 11.058], [9.223, 4.427, 9.874], [3.289, 8.769, 6.687], [4.272, 9.977, 7.206], [7.093, 8.146, 10.493], [3.157, 10.097, 12.24], [2.209, 7.572, 12.053], [1.027, 1.058, 6.067], [5.706, 2.838, 9.408], [3.034, 5.487, 8.253], [7.311, 0.467, 10.152], [7.544, 6.204, 6.976], [9.708, 6.355, 14.052], [8.376, 9.32, 8.216], [6.145, 0.893, 11.254], [9.121, 2.802, 13.331], [3.107, 3.1, 7.362], [0.102, 6.146, 7.198], [7.594, 2.522, 5.803], [7.888, 10.376, 5.936], [0.682, 0.18, 12.395], [9.104, 5.886, 6.669], [1.35, 9.315, 8.398], [2.122, 0.789, 11.831], [9.778, 0.174, 10.171], [0.523, 5.677, 11.267], [2.081, 4.222, 7.897], [1.308, 1.248, 7.673], [0.946, 4.78, 6.89], [2.177, 1.953, 5.289], [2.604, 2.149, 12.463], [8.712, 1.345, 7.996], [7.279, 8.739, 11.99], [7.343, 9.203, 6.936], [6.665, 4.953, 6.396], [0.934, 6.078, 15.891], [1.139, 9.95, 5.809], [8.772, 9.376, 12.227], [3.931, 5.475, 9.622], [8.544, 0.18, 9.12], [5.803, 9.532, 7.328], [6.145, 2.661, 7.867], [0.892, 7.412, 6.548], [7.179, 6.339, 8.555], [8.402, 3.942, 12.37], [1.204, 3.999, 9.261], [9.698, 0.136, 11.802], [2.012, 0.276, 8.784], [4.918, 3.121, 5.551], [3.073, 5.366, 10.95], [10.025, 1.533, 5.707], [1.878, 0.895, 10.234], [0.142, 7.23, 15.014], [4.802, 4.129, 9.554], [3.613, 2.255, 6.062], [4.953, 6.728, 9.775], [0.083, 3.266, 13.653], [1.848, 9.642, 22.716], [8.854, 7.97, 23.847], [0.114, 5.534, 22.238], [0.047, 6.326, 20.288], [8.858, 2.63, 21.636], [8.53, 9.456, 16.713], [8.863, 4.544, 22.744], [3.551, 5.759, 18.236], [5.363, 7.966, 20.186], [7.104, 6.725, 23.975], [5.27, 7.149, 18.377], [7.037, 1.101, 21.471], [5.352, 1.578, 23.421], [1.91, 7.046, 18.436], [7.134, 8.979, 20.419], [8.769, 6.911, 18.258], [5.258, 9.823, 18.824], [5.523, 1.828, 19.564], [3.595, 0.242, 23.254], [7.096, 0.242, 23.265], [5.351, 7.978, 23.84], [1.872, 9.85, 18.98], [2.118, 4.286, 18.087], [3.647, 1.455, 17.715], [1.804, 1.816, 19.633], [3.606, 9.164, 24.557], [3.637, 9.719, 14.954], [8.854, 1.574, 23.437], [0.086, 0.375, 19.521], [1.274, 4.247, 14.92], [3.56, 0.377, 19.52], [3.614, 5.537, 22.237], [3.668, 6.24, 20.254], [1.853, 1.578, 23.419], [7.089, 6.323, 20.288], [1.843, 7.071, 22.04], [8.917, 2.28, 16.654], [3.646, 1.105, 21.413], [8.843, 1.621, 19.785], [3.601, 8.938, 20.538], [1.849, 2.66, 21.619], [5.364, 4.551, 22.734], [0.04, 1.292, 17.646], [0.093, 0.24, 23.264], [5.345, 7.07, 22.034], [3.604, 6.723, 23.978], [-0.116, 3.705, 16.621], [0.1, 9.16, 24.565], [6.31, 6.062, 15.708], [7.153, 0.383, 19.529], [7.094, 9.163, 24.565], [3.615, 3.618, 21.196], [1.863, 4.548, 22.735], [0.104, 6.719, 23.984], [7.128, 3.637, 21.176], [7.119, 5.534, 22.236], [0.097, 3.634, 21.161], [8.857, 9.687, 18.712], [6.76, 9.239, 15.897], [5.353, 9.643, 22.705], [5.604, 2.42, 17.516], [0.008, 8.964, 20.449], [1.809, 2.387, 17.486], [8.826, 7.77, 20.071], [5.378, 2.661, 21.625], [1.85, 7.974, 23.845], [2.058, 2.483, 15.537], [7.267, 1.004, 17.558], [0.167, 1.091, 21.458], [8.857, 7.067, 22.039], [8.848, 9.638, 22.719], [1.797, 8.007, 20.157], [3.764, 6.798, 16.459], [6.028, 1.838, 12.576], [7.493, 3.508, 17.39], [6.185, 9.969, 12.142], [4.567, 5.881, 14.878], [2.114, 5.233, 13.361], [1.231, 8.279, 14.415], [8.216, 2.779, 14.686], [4.717, 8.871, 16.699], [5.483, 1.891, 15.555], [0.199, 5.644, 18.027], [3.447, 4.453, 15.372], [5.394, 4.751, 13.575], [6.888, 0.619, 14.381], [4.16, 2.792, 13.86], [4.202, 7.406, 13.814], [8.902, 0.481, 15.559], [7.587, 5.751, 13.765], [2.846, 8.728, 13.541], [7.002, 7.713, 13.142], [6.921, 5.617, 17.971], [4.976, 4.292, 17.975]]}, "notes_on_the_results": {"known_limit": "Where our DFT code holds a lanthanide's 4f shell in the core, it uses pslibrary's PAW files with an added f projector. That projector was set by agreement with VASP, so a repeat in VASP isn't wholly independent. "}, "run_times": ["melt and quench of 2 cells with the learned potential PET-MAD, 64 runs (166 atoms): 3,091 to 5,809 s each on 4 vCPUs (AMD EPYC, Intel Xeon).", "r²SCAN relaxation in our DFT code, 128 runs (166 atoms): 147 to 1,119 s each on 16 vCPUs (AMD EPYC, Intel Xeon).", "HSE06 single point in our DFT code, 4 runs (166 atoms): 480 to 665 s each on 16 vCPUs (AMD EPYC)."]}